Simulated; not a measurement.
{"formula": "V4Ru3Ir", "space_group": "Pmmm", "property": "magnetic ground state among collinear orders", "method": {"name": "r²SCAN", "program": "dft", "known_error": "On metals of V to Ni other than oxides and halides in our tests, it told rightly whether a magnet has a net moment or is an antiferromagnet in 82 of 96, made strong magnets' net moments 14% too large on average, and gave moments to 13 of 22 that have no magnetic order. Its competing phases and elements may have used any of our builds. Put on one zero, their energies agreed within 0.13 meV per atom in nine of ten, but about one magnetic run in fifty ended in another state."}, "notes": ["The moments are spins alone, and a site's is that within a sphere whose radius is about 0.4 of its atom's shortest bond.", "A label such as V1 counts that element's sites, in the structure's order.", "The values with spin–orbit coupling rest on a further run, with no atom moved and the spins started along c. All the others leave it out.", "The polarisation is averaged over about 0.1 eV.", "Moments that are too large can reverse the polarisation's sign, as they do in iron.", "In our tests r²SCAN made most magnetic metals' net moments too large, a few by over half. A weak moment can be several times too large, and even a large one may not be real."], "caution": "Some of these results are doubtful; see the notes after them.", "structure": {"cell": {"a": 3.033, "b": 4.241, "c": 8.465}, "sites": [["V", "1a", 0, 0, 0], ["V", "1c", 0, 0, 0.5], ["V", "2r", 0, 0.5, 0.2461], ["Ru", "1f", 0.5, 0.5, 0], ["Ru", "2s", 0.5, 0, 0.251], ["Ir", "1h", 0.5, 0.5, 0.5]], "relaxed_in": "r²SCAN", "starting_structure": "a calculated one from the Alexandria database"}, "values": {"magnetic_order": "ferromagnetic", "kind_of_order_is_decided_in_this_method": true, "net_moment_μB_per_formula_unit": 4.24, "magnetisation_T": 0.45, "site_moments_μB": {"V1": 0.98, "V2": 1.17, "V3": 1.07, "Ru1": -0.23, "Ru2": -0.21, "Ir": 0.18}, "spin_polarisation_at_fermi_level_percent": 77, "with_spin_orbit": {"sizes_of_spin_moments_μB": {"V": {"from": 0.96, "to": 1.17}, "Ru": 0.21, "Ir": 0.16}, "net_spin_moment_μB_per_formula_unit": 4.2}, "without_it_on_the_same_k_points": {"sizes_of_spin_moments_μB": {"V": {"from": 0.96, "to": 1.18}, "Ru": 0.21, "Ir": 0.18}, "net_spin_moment_μB_per_formula_unit": 4.24}, "list_of_orders": [{"order": "parallel spins", "energy_meV_per_magnetic_atom": 0}, {"order": "spins opposed in half of the V1–V3 pairs at 2.97 Å, none of the V1–V1 pairs at 3.04 Å and none of the V1–V2 pairs at 4.23 Å", "energy_meV_per_magnetic_atom": 66}, {"order": "spins opposed in none of the V1–V3 pairs at 2.97 Å, all of the V1–V1 pairs at 3.04 Å and none of the V1–V2 pairs at 4.23 Å", "energy_meV_per_magnetic_atom": 70}]}, "ground_state": {"method": "r²SCAN", "program": "dft", "energy_above_hull_meV_per_atom": 76}, "notes_on_the_results": {"notes": ["By their coarse meshes of k-points, the list's energies can be several meV off.", "This is the lowest state found from 27 collinear starts. The list's distances and energies, per V, are from rougher runs with fewer k-points, on the structure relaxed from parallel spins. With the two compared states relaxed and with the full k-points, the best other state (spins opposed in none of the V1–V3 pairs at 2.97 Å, all of V1–V1 at 3.04 Å and none of V1–V2 at 4.23 Å) lies 32 meV per V higher. The list leaves out further states, from +70 up.", "The best other state, which lay at +70 meV per V in the rougher runs, has relaxed into a structure that differs from the ground state's by a strain of up to 7.7%. A start with parallel spins that is relaxed from there reaches no clearly lower form."]}}